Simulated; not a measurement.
{"material": "amorphous TaYO₄ on GaN", "family": "amorphous insulators on GaN and silicon carbide", "design": {"channel": "GaN", "host": "Y", "guest": "Ta", "share": 0.5, "nitrogen": 0}, "what": "one cell of amorphous TaYO₄", "formula": "Ta16Y16O64", "method": "Quenched from the melt with the learned potential PET-MAD, which also gave the vibrations, and relaxed with its cell in r²SCAN (our DFT code). The gap with vibrations is from one snapshot, so its difference from the gap at rest is noisy. A gap is at Γ. It passes over one filled level for every 20 anions, and up to as many empty ones that are spread over fewer than ten atoms. The optical permittivity is from r²SCAN in VASP.", "check_against_measurements": {"summary": "Barriers for holes were compared with 18 photoemission values from three groups, mostly of simple oxides on GaN. A change of insulator within one group's values was 0.63 eV off, against 1.03 eV for predicting no change, but among the metal oxides alone it was hardly better than predicting no change. Barriers for electrons failed the same check (1.6 eV off, no better than no change), and oxynitrides, the interface's own dipole and the other properties are unchecked.", "properties": {"barrier for holes": {"bar": "missed, with an error in a change of 0.63 eV, where 0.5 was allowed and predicting no change gives 1.03", "least_change_taken_as_resolved": "0.65 eV"}}, "failed": {"barrier for electrons": "an error in a change of 1.63 eV, against a bar of 0.50 and 1.60 for predicting no change"}}, "known_limit": "Against 12 measured cases on GaN and SiC, ten of this method's conduction edges were within about 0.8 eV, as often high as low. MgO's was about 3 eV too low, and that of an oxide of Al and Ti 1.5 eV too high. So a change in the barrier for electrons between insulators was no better than predicting none.", "caveats": ["By our own rule, a cell is partly crystallised if its cations' strongest Bragg peak is over half a perfect crystal's. Glassy ones have 0.15 to 0.4 of it, and some lie between.", "The hybrid's gaps of these glasses can miss those of real films by about 2 eV either way. Silica's is 9.9 eV against a measured 8.9 (Afanas'ev and Stesmans, 2000), and MgO's barriers on GaN are 2.3 eV for holes and 0.1 for electrons, against a measured 1.2 and 2.8 (Supardan and colleagues, 2019)."], "quench_ps": 13.8, "partly_crystallised": false, "density_g_cm3": 6.509, "optical_permittivity_zz": 3.831, "gap_ev": {"r2scan": 4.543, "hse06": 5.634, "dielectric_dependent_pbe0": 6.503, "dielectric_dependent_pbe0_with_vibrations": 6.174}, "cations": {"Ta": {"anions_around": 5.562, "median_bond_angstrom": 1.957}, "Y": {"anions_around": 7.25, "median_bond_angstrom": 2.336}}, "largest_force_left_ev_angstrom": 0.061, "structure_from_learned_potential": {"lattice_angstrom": [[11.19, 0.0, 0.0], [0.0, 11.19, 0.0], [0.0, 0.0, 11.19]], "sites_fractional": [["Ta", 0.2244, 0.2373, 0.8417], ["O", 0.2078, 0.8435, 0.9028], ["Ta", 0.7431, 0.5046, 0.8213], ["O", 0.443, 0.5729, 0.5033], ["O", 0.4852, 0.9282, 0.4267], ["O", 0.6519, 0.6132, 0.6605], ["Ta", 0.9749, 0.5395, 0.4421], ["Ta", 0.1297, 0.9947, 0.3092], ["Y", 0.0227, 0.456, 0.7687], ["Ta", 0.6127, 0.2312, 0.4206], ["Y", 0.405, 0.7421, 0.405], ["Y", 0.8543, 0.0102, 0.4252], ["Y", 0.0797, 0.9841, 0.9611], ["O", 0.876, 0.6001, 0.7545], ["O", 0.9664, 0.8873, 0.8179], ["O", 0.1672, 0.1614, 0.0176], ["O", 0.3169, 0.5028, 0.2369], ["O", 0.27, 0.3644, 0.4453], ["Ta", 0.5189, 0.668, 0.7626], ["O", 0.0182, 0.632, 0.3089], ["O", 0.546, 0.0052, 0.8041], ["O", 0.9698, 0.3961, 0.36], ["O", 0.0688, 0.4553, 0.5666], ["O", 0.3996, 0.5621, 0.7532], ["O", 0.0008, 0.6979, 0.5556], ["O", 0.3808, 0.2285, 0.9035], ["Ta", 0.3543, 0.3605, 0.2989], ["O", 0.4698, 0.7759, 0.8987], ["O", 0.7736, 0.9128, 0.6689], ["Y", 0.792, 0.1338, 0.123], ["O", 0.1333, 0.3669, 0.9304], ["O", 0.9447, 0.2617, 0.1081], ["O", 0.925, 0.171, 0.5433], ["O", 0.4501, 0.2738, 0.17], ["O", 0.2505, 0.8869, 0.4165], ["Ta", 0.1358, 0.7963, 0.5245], ["O", 0.1948, 0.1031, 0.4645], ["O", 0.7388, 0.471, 0.2231], ["O", 0.3992, 0.9804, 0.9909], ["O", 0.7139, 0.8522, 0.9078], ["Y", 0.0876, 0.2676, 0.4465], ["O", 0.7679, 0.1274, 0.7805], ["O", 0.3407, 0.7386, 0.2249], ["O", 0.8885, 0.0397, 0.9741], ["Ta", 0.1685, 0.6836, 0.913], ["O", 0.1549, 0.5977, 0.7699], ["O", 0.294, 0.047, 0.2677], ["Ta", 0.3565, 0.043, 0.4505], ["O", 0.2044, 0.8478, 0.6598], ["O", 0.2346, 0.334, 0.7088], ["Y", 0.3444, 0.1299, 0.1006], ["O", 0.6604, 0.3463, 0.523], ["O", 0.008, 0.1114, 0.314], ["O", 0.7667, 0.9783, 0.2506], ["O", 0.5317, 0.4965, 0.0873], ["O", 0.846, 0.4749, 0.9493], ["O", 0.5285, 0.3944, 0.3353], ["Ta", 0.5589, 0.9233, 0.9708], ["O", 0.2229, 0.6612, 0.4757], ["O", 0.1028, 0.931, 0.1593], ["O", 0.0154, 0.2363, 0.7755], ["O", 0.6436, 0.3703, 0.8013], ["Y", 0.8895, 0.5549, 0.1309], ["O", 0.6962, 0.2303, 0.2772], ["Y", 0.8192, 0.7235, 0.6158], ["Y", 0.1787, 0.6403, 0.1942], ["Y", 0.6218, 0.5313, 0.4538], ["O", 0.68, 0.0974, 0.4968], ["Ta", 0.6127, 0.3792, 0.164], ["O", 0.3966, 0.044, 0.6129], ["O", 0.846, 0.3853, 0.6945], ["Ta", 0.6988, 0.8143, 0.2684], ["O", 0.0446, 0.6775, 0.0219], ["Ta", 0.0953, 0.3152, 0.0945], ["Ta", 0.8762, 0.2248, 0.6932], ["O", 0.8068, 0.7254, 0.1911], ["O", 0.0744, 0.4738, 0.1376], ["Y", 0.3423, 0.9355, 0.78], ["O", 0.7499, 0.8343, 0.4364], ["O", 0.4783, 0.7999, 0.6603], ["O", 0.4439, 0.1885, 0.4098], ["O", 0.2836, 0.6223, 0.0126], ["O", 0.2113, 0.2777, 0.2227], ["O", 0.6768, 0.2854, 0.0406], ["Y", 0.4631, 0.6732, 0.092], ["O", 0.0277, 0.9034, 0.4265], ["O", 0.8162, 0.5747, 0.4757], ["O", 0.5831, 0.8399, 0.1238], ["Y", 0.2829, 0.5044, 0.5983], ["Y", 0.584, 0.2089, 0.8781], ["Ta", 0.8204, 0.9561, 0.8363], ["O", 0.6305, 0.6104, 0.8894], ["O", 0.6324, 0.0662, 0.0199], ["O", 0.5834, 0.693, 0.3198], ["O", 0.2008, 0.0744, 0.8056], ["Y", 0.587, 0.9554, 0.6054]]}, "structure_after_r2scan": {"lattice_angstrom": [[11.341, 0.183, -0.093], [0.183, 11.207, -0.165], [-0.093, -0.165, 10.728]], "sites_fractional": [["Ta", 0.2167, 0.215, 0.832], ["O", 0.2692, 0.8633, 0.9301], ["Ta", 0.7364, 0.4886, 0.8457], ["O", 0.4711, 0.5753, 0.5562], ["O", 0.4695, 0.9329, 0.4127], ["O", 0.6504, 0.7164, 0.627], ["Ta", 0.9828, 0.5569, 0.456], ["Ta", 0.1122, 0.9868, 0.3186], ["Y", 0.0082, 0.4637, 0.7841], ["Ta", 0.6004, 0.2268, 0.4239], ["Y", 0.3961, 0.7464, 0.413], ["Y", 0.8433, 0.0024, 0.4389], ["Y", 0.0875, 0.9355, 0.9647], ["O", 0.8599, 0.6045, 0.8199], ["O", 0.963, 0.8811, 0.8078], ["O", 0.1721, 0.1543, 0.0161], ["O", 0.3308, 0.5232, 0.2482], ["O", 0.2659, 0.3803, 0.4517], ["Ta", 0.5046, 0.6731, 0.7068], ["O", 0.0321, 0.6327, 0.3149], ["O", 0.5594, 0.9981, 0.7809], ["O", 0.9713, 0.4073, 0.3718], ["O", 0.0701, 0.47, 0.5825], ["O", 0.3602, 0.6144, 0.7683], ["O", 0.0046, 0.7067, 0.578], ["O", 0.3748, 0.1993, 0.883], ["Ta", 0.3491, 0.3742, 0.3045], ["O", 0.4918, 0.7901, 0.8666], ["O", 0.7996, 0.9388, 0.6471], ["Y", 0.8199, 0.1205, 0.1295], ["O", 0.1126, 0.343, 0.9138], ["O", 0.9456, 0.2815, 0.1298], ["O", 0.8762, 0.1891, 0.5118], ["O", 0.4497, 0.2828, 0.1627], ["O", 0.2441, 0.8925, 0.447], ["Ta", 0.1399, 0.7976, 0.5529], ["O", 0.1756, 0.1157, 0.4547], ["O", 0.7204, 0.4466, 0.2648], ["O", 0.4779, 0.0159, 0.0067], ["O", 0.7379, 0.8398, 0.8595], ["Y", 0.0699, 0.2752, 0.5113], ["O", 0.7768, 0.1411, 0.7696], ["O", 0.3304, 0.7529, 0.2287], ["O", 0.9268, 0.0515, 0.9692], ["Ta", 0.2288, 0.6984, 0.8783], ["O", 0.1466, 0.5843, 0.7742], ["O", 0.2703, 0.0362, 0.2599], ["Ta", 0.3454, 0.0502, 0.4457], ["O", 0.2021, 0.8196, 0.7097], ["O", 0.2182, 0.3118, 0.692], ["Y", 0.3471, 0.1267, 0.1067], ["O", 0.6775, 0.3369, 0.5328], ["O", 0.9772, 0.0803, 0.287], ["O", 0.7716, 0.9537, 0.2335], ["O", 0.551, 0.4897, 0.0758], ["O", 0.807, 0.4578, 0.9976], ["O", 0.5225, 0.3913, 0.3524], ["Ta", 0.5927, 0.8995, 0.9495], ["O", 0.2294, 0.663, 0.4992], ["O", 0.1002, 0.8819, 0.1803], ["O", 0.9749, 0.2733, 0.7035], ["O", 0.6673, 0.3368, 0.7925], ["Y", 0.8872, 0.4984, 0.1827], ["O", 0.6825, 0.2043, 0.2807], ["Y", 0.8381, 0.741, 0.6809], ["Y", 0.1657, 0.6721, 0.167], ["Y", 0.6444, 0.5368, 0.4442], ["O", 0.653, 0.0924, 0.5062], ["Ta", 0.6047, 0.3633, 0.1647], ["O", 0.3788, 0.0654, 0.6122], ["O", 0.8256, 0.4353, 0.6922], ["Ta", 0.7034, 0.8004, 0.2605], ["O", 0.0933, 0.7288, 0.9767], ["Ta", 0.0968, 0.3143, 0.0905], ["Ta", 0.811, 0.265, 0.6577], ["O", 0.8093, 0.6868, 0.2113], ["O", 0.0778, 0.4802, 0.1147], ["Y", 0.3592, 0.9518, 0.7772], ["O", 0.7274, 0.8416, 0.432], ["O", 0.4368, 0.8157, 0.6309], ["O", 0.4322, 0.1893, 0.3958], ["O", 0.3, 0.6188, 0.0106], ["O", 0.2244, 0.2904, 0.2109], ["O", 0.6748, 0.2567, 0.0484], ["Y", 0.4619, 0.6629, 0.1151], ["O", 0.0255, 0.9091, 0.4534], ["O", 0.8246, 0.5898, 0.4874], ["O", 0.6001, 0.8118, 0.1037], ["Y", 0.2681, 0.4997, 0.6241], ["Y", 0.5896, 0.1787, 0.8766], ["Ta", 0.829, 0.9817, 0.8323], ["O", 0.6007, 0.5854, 0.8307], ["O", 0.7068, 0.033, 0.9722], ["O", 0.5711, 0.6865, 0.314], ["O", 0.1814, 0.0616, 0.7854], ["Y", 0.5999, 0.9209, 0.5854]]}, "run_times": ["r²SCAN and HSE06 on the channel's crystal in our DFT code (4 atoms): 11 s on 16 vCPUs (Intel Xeon).", "melt, quench and vibrations of the glass with PET-MAD, 6 runs (96 atoms): 1,339 to 1,531 s each on 4 vCPUs (AMD EPYC).", "r²SCAN relaxation of the glass in our DFT code, 6 runs (96 atoms): 94 to 526 s each on 16 vCPUs (AMD EPYC, Intel Xeon).", "levels of the glass in our DFT code, once with HSE06 and twice with dielectric-dependent PBE0, 6 runs (96 atoms): 187 to 313 s each on 16 vCPUs (AMD EPYC, Intel Xeon).", "melt and quench of the insulator on the channel with PET-MAD, 10 runs (279 atoms): 1,312 to 1,697 s each on 16 vCPUs (AMD EPYC).", "r²SCAN relaxation of the stack in our DFT code, 10 runs (369 atoms): 405 to 625 s each on 16 vCPUs (AMD EPYC)."]}